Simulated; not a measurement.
{"formula": "ZnIn2TeSe3", "space_group": "P1", "property": "relaxed structure and formation energy", "method": {"name": "r²SCAN+rVV10", "program": "dft", "known_error": "On compounds with a large volume per atom in our tests, it missed measured formation enthalpies by 0.06 eV per atom and volumes by 1.7% on average. Its competing phases and elements may have used any of our builds. Put on one zero, their energies agreed within 0.13 meV per atom in nine of ten, but about one magnetic run in fifty ended in another state."}, "notes": ["A learned potential took the relaxation's first steps, and DFT finished it. No distortion of lower symmetry was looked for, except any that an order of spins or orbitals brings, so the crystal may be unstable against one.", "The values with spin–orbit coupling rest on a further run, with no atom moved. All the others leave it out.", "The hull is built from a list of measured and predicted phases of these elements, in the same method. Most of those were relaxed by a learned potential and then loosely by DFT, which in a few left the potential's cell as it was.", "A label such as In1 counts that element's sites, in the structure's order.", "The formation energy is relative to hcp Zn, fcc In, trigonal Te and trigonal Se.", "Our list of phases has no other structure of this formula, so none was compared.", "The gap in r²SCAN+rVV10 is typically 20 to 30% too narrow, by our tests."], "structure": {"cell": {"a": 5.817, "b": 5.836, "c": 7.105, "alpha": 113.3, "beta": 113.18, "gamma": 90.82}, "sites": [["Zn", "1a", 0, 0, 0], ["In", "1a", 0.2588, 0.7745, 0.5139], ["In", "1a", 0.4881, 0.5154, 0.0026], ["Te", "1a", 0.8619, 0.3536, 0.2822], ["Se", "1a", 0.0892, 0.1414, 0.7466], ["Se", "1a", 0.385, 0.9214, 0.26], ["Se", "1a", 0.6464, 0.6243, 0.7455]], "relaxed_in": "r²SCAN+rVV10", "before_relaxation": {"source": "a calculated one from the Open Quantum Materials Database", "space_group": "P1", "cell": {"a": 5.913, "b": 5.933, "c": 7.202, "alpha": 113.07, "beta": 112.83, "gamma": 91.15}, "sites": [["Zn", "1a", 0, 0, 0], ["In", "1a", 0.2579, 0.7728, 0.5127], ["In", "1a", 0.4884, 0.5146, 0.0022], ["Te", "1a", 0.8607, 0.3534, 0.2809], ["Se", "1a", 0.0919, 0.1407, 0.7458], ["Se", "1a", 0.3841, 0.9195, 0.2574], ["Se", "1a", 0.6453, 0.6264, 0.7449]]}}, "values": {"formation_energy_eV_per_atom": -0.662, "energy_above_hull_meV_per_atom": 9, "cohesive_energy_eV_per_atom": 3.17, "band_gap_eV": 1.24, "gap_is_direct": true, "least_direct_gap_eV": 1.24, "density_g_per_cm3": 5.49, "volume_Å3_per_atom": 28.49, "magnetic_order": "none", "formation_energy_with_spin_orbit_eV_per_atom": -0.66, "band_gap_with_spin_orbit_eV": 1.14, "least_direct_gap_with_spin_orbit_eV": 1.14, "dimensions_of_bonding": 3, "is_polar": true, "nearest_neighbours_Å": {"Zn–Se": 2.47, "In–Se": 2.6, "Zn–Te": 2.64}, "neighbours": {"Zn": "3 Se at 2.47 Å and 1 Te at 2.64 Å [ZnSe₃Te tetrahedron, angles 103 to 114°]", "In1 and In2": "3 Se at 2.60 to 2.62 Å and 1 Te at 2.78 Å [InSe₃Te tetrahedron, angles 104 to 117°]", "Te": "1 Zn at 2.64 Å and 2 In at 2.78 Å", "Se1, Se2 and Se3": "1 Zn at 2.47 Å and 2 In at 2.60 to 2.62 Å"}, "lowest_mixture_of_other_formulas": [{"formula": "ZnIn2Se4", "space_group": "I-4", "share_of_atoms": 0.75, "formation_energy_eV_per_atom": -0.737, "structure_is_from": "the Materials Project"}, {"formula": "ZnIn2Te4", "space_group": "I-4", "share_of_atoms": 0.25, "formation_energy_eV_per_atom": -0.473, "structure_is_from": "the Materials Project"}], "energy_above_that_mixture_meV_per_atom": 9}, "notes_on_the_results": {"notes": ["Through its 1 Te and 3 Se, Zn shares corners with 8 In. Through its 1 Te and 3 Se, each In shares corners with 4 Zn and 4 In (In–Se/Te–In 100 to 104°).", "No moments survive from a start with parallel spins.", "The band gap is direct, at Γ."]}, "run_times": {"relaxation_and_ground_state": ["The learned potential PET-MAD, first guess at the structure, which DFT may not use (7 atoms): 9 s on 4 vCPUs (Intel Xeon).", "r²SCAN+rVV10 single point, 2 runs (7 atoms): 8 s (36 k-points) and 25 s (4×4×4 k-mesh, spin-polarised) on 4 vCPUs (AMD EPYC).", "r²SCAN+rVV10 single point (7 atoms, 240 k-points): 11 s on 16 vCPUs (AMD EPYC).", "r²SCAN+rVV10 relaxation (7 atoms, 4×4×4 k-mesh, 6 steps): 16 s on 16 vCPUs (AMD EPYC).", "r²SCAN+rVV10 single point with band energies (7 atoms, 4×4×4 k-mesh, bands at 196 k-points): 16 s on 16 vCPUs (AMD EPYC).", "r²SCAN+rVV10 single point with band energies (7 atoms, 4×4×4 k-mesh, bands at 7 k-points): 11 s on 4 vCPUs (AMD EPYC).", "r²SCAN+rVV10+SOC single point with band energies (7 atoms, 36 k-points, bands at 11 k-points): 23 s on 16 vCPUs (AMD EPYC).", "Together these used 21 vCPU-minutes."]}}